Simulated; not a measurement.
{"formula": "YMg2Ni9", "space_group": "R-3m", "property": "shifts of the vibrations at Γ with pressure", "method": {"name": "harmonic modes at Γ, from force constants by displacements in r²SCAN, in cells with 2% less and more volume, with the shape and atoms relaxed, in the same magnetic order", "program": "The DFT code, with our own scripts for the modes and their slopes", "known_error": "In our only test on a metal, Sb, the slope was nearly twice the measured one, while in 14 insulators without moments, half of 62 measured slopes, all under 10 cm⁻¹ per GPa, were met within 0.4."}, "notes": ["A Grüneisen parameter is −d ln ν/d ln V, and a slope is that times the frequency over the bulk modulus, both at zero pressure and 0 K.", "In our tests, two codes' Grüneisen parameters differed by up to 0.15 for lines above 170 cm⁻¹, and mostly by up to 0.4 for those from 90 to 150, and none under 90 was compared. For a line near 90 cm⁻¹ that pressure softens fast, they were −5.9 and −4.4.", "In our tests on 20 non-magnetic metals in r²SCAN, 1.5 times the k-points along each axis changed the highest line's Grüneisen parameter by 3% or less in 18, and by 10 and 14% in the other two.", "The k-points can move a metal's low modes far: in our tests a denser mesh raised one by half in one metal, and made a large imaginary one real in another."], "caution": "Some of these results are doubtful; see the notes after them.", "values": {"highest_mode_slope_cm-1_per_GPa": 4.9, "highest_mode_gruneisen_parameter": 2.14, "least_gruneisen_parameter_of_modes_from_50_cm-1": -0.1, "modes": [{"frequency_cm-1": 108, "symmetry": "Eg", "allowed_in": "Raman", "gruneisen_parameter": 1.3, "slope_cm-1_per_GPa": 1.0, "kinetic_energy_and_motion": "Ni 99%"}, {"frequency_cm-1": 116, "symmetry": "A2u", "allowed_in": "infrared", "gruneisen_parameter": 1.6, "slope_cm-1_per_GPa": 1.2, "kinetic_energy_and_motion": "Y 81%, Ni 18%"}, {"frequency_cm-1": 121, "symmetry": "Eu", "allowed_in": "infrared", "gruneisen_parameter": 1.3, "slope_cm-1_per_GPa": 1.1, "kinetic_energy_and_motion": "Ni 55%, Y 35%"}, {"frequency_cm-1": 134, "symmetry": "A1u", "allowed_in": "neither Raman nor infrared", "gruneisen_parameter": -0.1, "slope_cm-1_per_GPa": -0.1, "kinetic_energy_and_motion": "Ni 100%"}, {"frequency_cm-1": 134, "symmetry": "Eg", "allowed_in": "Raman", "gruneisen_parameter": 1.5, "slope_cm-1_per_GPa": 1.3, "kinetic_energy_and_motion": "Ni 100%"}, {"frequency_cm-1": 135, "symmetry": "A2g", "allowed_in": "neither Raman nor infrared", "gruneisen_parameter": 0.0, "slope_cm-1_per_GPa": 0.0, "kinetic_energy_and_motion": "Ni 100%"}, {"frequency_cm-1": 159, "symmetry": "Eu", "allowed_in": "infrared", "gruneisen_parameter": 1.1, "slope_cm-1_per_GPa": 1.2, "kinetic_energy_and_motion": "Ni 93%"}, {"frequency_cm-1": 191, "symmetry": "Eu", "allowed_in": "infrared", "gruneisen_parameter": 1.85, "slope_cm-1_per_GPa": 2.4, "kinetic_energy_and_motion": "Ni 43%, Mg 37%, Y 21%"}, {"frequency_cm-1": 195, "symmetry": "Eu", "allowed_in": "infrared", "gruneisen_parameter": 1.87, "slope_cm-1_per_GPa": 2.5, "kinetic_energy_and_motion": "Ni 83%"}, {"frequency_cm-1": 205, "symmetry": "A1g", "allowed_in": "Raman", "gruneisen_parameter": 1.76, "slope_cm-1_per_GPa": 2.4, "kinetic_energy_and_motion": "Ni 99%"}, {"frequency_cm-1": 221, "symmetry": "Eu", "allowed_in": "infrared", "gruneisen_parameter": 1.82, "slope_cm-1_per_GPa": 2.7, "kinetic_energy_and_motion": "Ni 60%, Mg 21%, Y 18%"}, {"frequency_cm-1": 222, "symmetry": "Eg", "allowed_in": "Raman", "gruneisen_parameter": 1.74, "slope_cm-1_per_GPa": 2.6, "kinetic_energy_and_motion": "Ni 96%"}, {"frequency_cm-1": 229, "symmetry": "A1g", "allowed_in": "Raman", "gruneisen_parameter": 1.71, "slope_cm-1_per_GPa": 2.6, "kinetic_energy_and_motion": "Ni 96%"}, {"frequency_cm-1": 230, "symmetry": "A2u", "allowed_in": "infrared", "gruneisen_parameter": 1.87, "slope_cm-1_per_GPa": 2.9, "kinetic_energy_and_motion": "Mg 77%, Ni 18%"}, {"frequency_cm-1": 244, "symmetry": "Eg", "allowed_in": "Raman", "gruneisen_parameter": 1.89, "slope_cm-1_per_GPa": 3.1, "kinetic_energy_and_motion": "Ni 94%"}, {"frequency_cm-1": 246, "symmetry": "A1g", "allowed_in": "Raman", "gruneisen_parameter": 1.76, "slope_cm-1_per_GPa": 2.9, "kinetic_energy_and_motion": "Mg 95%"}, {"frequency_cm-1": 258, "symmetry": "A2u", "allowed_in": "infrared", "gruneisen_parameter": 1.91, "slope_cm-1_per_GPa": 3.3, "kinetic_energy_and_motion": "Ni 90%"}, {"frequency_cm-1": 260, "symmetry": "Eu", "allowed_in": "infrared", "gruneisen_parameter": 2.12, "slope_cm-1_per_GPa": 3.7, "kinetic_energy_and_motion": "Ni 87%"}, {"frequency_cm-1": 283, "symmetry": "Eg", "allowed_in": "Raman", "gruneisen_parameter": 1.8, "slope_cm-1_per_GPa": 3.4, "kinetic_energy_and_motion": "Mg 89%"}, {"frequency_cm-1": 289, "symmetry": "A2u", "allowed_in": "infrared", "gruneisen_parameter": 2.02, "slope_cm-1_per_GPa": 3.9, "kinetic_energy_and_motion": "Ni 95%"}, {"frequency_cm-1": 337, "symmetry": "A2u", "allowed_in": "infrared", "gruneisen_parameter": 2.34, "slope_cm-1_per_GPa": 5.3, "kinetic_energy_and_motion": "Ni 100%"}, {"frequency_cm-1": 338, "symmetry": "A1g", "allowed_in": "Raman", "gruneisen_parameter": 2.14, "slope_cm-1_per_GPa": 4.9, "kinetic_energy_and_motion": "Ni 100%"}], "bulk_modulus_GPa": 148, "percent_change_of_axes_for_1_percent_of_volume": {"a": 0.34, "c": 0.31}}, "structure": {"cell": {"a": 4.809, "c": 23.393}, "sites": [["Y", "3a", 0, 0, 0], ["Mg", "6c", 0, 0, 0.144], ["Ni", "3b", 0, 0, 0.5], ["Ni", "6c", 0, 0, 0.3337], ["Ni", "18h", 0.1654, 0.8346, 0.2492]], "relaxed_in": "r²SCAN", "starting_structure": "a calculated one from the Materials Cloud three-dimensional crystals database, as copied in the data set Massive Atomic Diversity"}, "ground_state": {"method": "r²SCAN", "program": "dft", "energy_above_hull_meV_per_atom": 0, "magnetic_order": "ferromagnetic"}, "notes_on_the_results": {"notes": ["If it's really a metal, free electrons largely hide the infrared lines.", "A separate calculation of its harmonic spectrum, by frozen waves, found no imaginary mode at its own wavevectors.", "The remaining notes are on the crystal's structure and ground state.", "DFT often gives a metal weak moments that the real one lacks, so this one's may not be real."]}, "run_times": {"this_property": ["r²SCAN relaxation in a fixed cell, 5 runs (12 atoms, 700 k-points, spin-polarised): from 23 s (2 steps) to 39 s (4 steps) on 16 vCPUs (AMD EPYC), summing to 2.6 min.", "r²SCAN finite-difference Γ-point phonons with their ground state, 3 runs (12 atoms, 700 k-points, spin-polarised): 10 to 32 min each on 16 vCPUs, summing to 64 min.", "Together these used 18 vCPU-hours."]}}